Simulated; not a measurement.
{"formula": "Hf2TiPtN", "space_group": "P4/mmm", "property": "orbital make-up of the electronic states", "method": {"name": "r²SCAN, with Löwdin's projections of the states", "program": "our DFT code", "known_error": "In our tests on 61 crystals, our DFT code and VASP agreed within 0.05 eV on a centre and 1 point on a share nine times in ten, but another choice of orbitals often changes a share by 10 to 60% of itself, and typically moves a centre by 0.1 eV, or by 0.3 for an early metal's d and 0.7 for a metal's p."}, "notes": ["Our DFT code projects the states on free atoms' orbitals, made orthogonal by Löwdin's method, and our own script averages over energy, so counts and shares are approximate.", "A shell's centre is the mean energy of the middle 80% of its filled states, over all its element's atoms, and its marks are the means around their 10% and 90% points. Its count includes its share of the bonds, so a formally empty shell has one too.", "What a shell has below the lowest energy that is counted, as in the 2s bands of N, O and F, is left out, so its count can be short.", "Energies are from the Fermi level, and states are counted down to −12 eV. A shell may have gaps between its marks, so its centre is a mean and needn't be a level. Weight in a distant band can pull a mark far out, and the centre too.", "Densities of states are of both spins, and are converged to about 5%, except beside narrow peaks and in dips. Those at the Fermi level are averaged over about 0.1 eV, so beside a steep edge they take in its tail.", "The rest of the states lies in shells that aren't named, such as most elements' outer s, or in no orbital, as between the atoms. Most metals' empty p shells aren't projected on, so their neighbours' counts and shares take in part of that weight.", "These states are calculated without spin–orbit coupling, which would split Hf 5d and Pt 5d."], "caution": "The crystal's structure or ground state is in some doubt; see the notes after the results.", "structure": {"cell": {"a": 4.359, "c": 4.096}, "sites": [["Hf", "2e", 0, 0.5, 0.5], ["Ti", "1a", 0, 0, 0], ["Pt", "1c", 0.5, 0.5, 0], ["N", "1b", 0, 0, 0.5]], "relaxed_in": "r²SCAN", "starting_structure": "a calculated one from the Alexandria database"}, "values": {"filled_shells": {"Hf 5d": {"electrons_per_atom": 2.8, "centre_eV": -2.9, "lower_mark_eV": -6.2, "upper_mark_eV": -0.6}, "Ti 3d": {"electrons_per_atom": 2.7, "centre_eV": -2.15, "lower_mark_eV": -5.8, "upper_mark_eV": -0.4}, "Pt 5d": {"electrons_per_atom": 8.8, "centre_eV": -3.71, "lower_mark_eV": -4.5, "upper_mark_eV": -2.4}, "N 2p": {"electrons_per_atom": 4.1, "centre_eV": -5.7, "lower_mark_eV": -7.2, "upper_mark_eV": -3.8}}, "states_at_the_fermi_level_per_eV_per_atom": 0.42, "mean_states_per_eV_per_atom_in_ranges_from_the_fermi_level": {"−1.5 to 0 eV": 0.67, "−0.3 to 0 eV": 0.35, "0 to 0.3 eV": 0.66, "0 to 1.5 eV": 0.75}, "shares_at_the_fermi_level_percent": {"Ti 3d": 50, "Hf 5d": 35, "Pt 5d": 9, "N 2p": 2, "the rest": 5}, "states_at_the_fermi_level_per_eV_per_atom_of_its_element": {"Hf 5d": 0.37, "Ti 3d": 1.05, "Pt 5d": 0.19, "N 2p": 0.033}}, "ground_state": {"method": "r²SCAN", "program": "our DFT code", "energy_above_hull_meV_per_atom": 98, "magnetic_order": "antiferromagnetic", "kind_of_order_is_decided_in_this_method": false}, "notes_on_the_results": {"notes": ["Within 1.5 eV of the Fermi level the density of states, per eV and atom and averaged over about 0.1 eV, is highest (0.99) at +0.90 eV. Within 1.5 eV of the Fermi level it is lowest (0.33) at −0.10 eV.", "The remaining notes are on the crystal's structure and ground state.", "The magnetic order is undecided, since the lowest states are too close to rank with confidence. Only some starts reach its moments, and DFT often gives such a metal moments that the real one lacks, so this one's may not be real.", "Spin–orbit coupling takes the ground state's density of states at the Fermi level from 0.42 to 0.52 per eV per atom."]}, "run_times": {"this_property": ["Our DFT code, r²SCAN single point with density of states (10 atoms, 8×8×8 k-mesh, 15×15×15 k-mesh for the density of states, spin-polarised): 60 s on 16 vCPUs (AMD EPYC)."]}}